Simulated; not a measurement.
{"formula": "SrZnBi2", "space_group": "I4/mmm", "property": "Seebeck coefficient against doping and temperature", "of": {"carriers": "electrons"}, "method": {"name": "Boltzmann equation at a constant relaxation time, on HSE06's bands with spin–orbit coupling, as our own script fitted them to its levels and r²SCAN's", "program": "The DFT code and BoltzTraP2 26.3.1", "known_error": "In our tests on five undoped semimetals at 300 K, it had the wrong sign in two, and missed the measured coefficients by 8 to 79 μV/K, while it gave another, Fe₂VAl, a false gap of about 1 eV. In later tests with the DFT code on ScAs and WSi₂, whose bands overlap by over 1 eV, it had the right signs, and missed their small coefficients by up to 7 μV/K. In our tests on 16 doped crystals with gaps under 1 eV in r²SCAN, it missed 66 measured coefficients by 20 μV/K in the median, and nine in ten by under 70."}, "notes": ["BoltzTraP2 interpolated the bands from 643 k-points that symmetry leaves distinct, and misses further points near the edges by about 7 meV.", "Each mass is that of one parabolic band with as many electrons and the same conductivity or Seebeck coefficient. Those are of the electrons alone, and count the undoped crystal's own among them.", "While one sign of carrier conducts, the coefficient depends on how the relaxation time changes with energy, and not on its length. The second set of values has scattering in proportion to the density of states, which in doped crystals missed measurements by more, nearly always falling short, and sometimes had the wrong sign. Among undoped semimetals it had the measured sign in CoSi, NbP, NbAs, TaAs and ScAs, but on r²SCAN's bands not in Fe₂VAl.", "Doping only moves the Fermi level in the static crystal's bands, which is crude at 10²¹ per cm³. Phonon drag and polarons are left out, and whether the crystal can be so doped or so heated isn't calculated."], "caution": "Some of these results are doubtful; see the notes after them.", "values": {"net_doping_per_cm3": [1e+18, 1e+19, 1e+20, 1e+21], "seebeck_coefficient_microvolt_per_K": {"300 K": [-6, -10, -43, -54], "600 K": [-33, -35, -52, -78], "900 K": [-43, -44, -54, -78]}, "seebeck_coefficient_with_scattering_by_density_of_states_microvolt_per_K": {"300 K": [28, 27, 8, -50], "600 K": [-13, -14, -26, -75], "900 K": [-38, -38, -46, -79]}, "seebeck_coefficient_by_axis_microvolt_per_K": {"a": {"300 K": [-6, -10, -44, -55], "600 K": [-34, -36, -54, -79], "900 K": [-45, -46, -56, -79]}, "c": {"300 K": [-13, -15, -38, -22], "600 K": [-8, -9, -21, -24], "900 K": [4, 3, -2, -10]}}, "conductivity_over_relaxation_time_1e18_per_ohm_m_s": {"300 K": [56, 56, 59, 210], "600 K": [89, 89, 93, 210], "900 K": [120, 120, 120, 210]}, "conductivity_over_relaxation_time_by_axis_1e18_per_ohm_m_s": {"a": {"300 K": [81, 81, 85, 300], "600 K": [130, 130, 130, 310], "900 K": [180, 180, 180, 310]}, "c": {"300 K": [6.4, 6.5, 6.9, 16], "600 K": [9.0, 9.0, 9.2, 14], "900 K": [11, 11, 11, 13]}}, "undoped_seebeck_coefficient_microvolt_per_K": {"300 K": -6, "600 K": -33, "900 K": -43}, "undoped_seebeck_coefficient_with_scattering_by_density_of_states_microvolt_per_K": {"300 K": 29, "600 K": -13, "900 K": -38}, "undoped_seebeck_coefficient_by_axis_microvolt_per_K": {"a": {"300 K": -6, "600 K": -33, "900 K": -45}, "c": {"300 K": -13, "600 K": -8, "900 K": 4}}, "undoped_conductivity_over_relaxation_time_1e18_per_ohm_m_s": {"300 K": 56, "600 K": 89, "900 K": 120}, "undoped_conductivity_over_relaxation_time_by_axis_1e18_per_ohm_m_s": {"a": {"300 K": 81, "600 K": 130, "900 K": 180}, "c": {"300 K": 6.4, "600 K": 9.0, "900 K": 11}}, "undoped_carriers_of_each_sign_per_cm3": {"300 K": 1.1e+20, "600 K": 2.1e+20, "900 K": 3.4e+20}, "fermi_level_above_the_conduction_band_bottom_eV": {"300 K": [0.13, 0.13, 0.14, 0.27], "600 K": [0.12, 0.12, 0.14, 0.27], "900 K": [0.12, 0.12, 0.13, 0.26]}, "conductivity_mass_in_electron_masses": {"300 K": [0.15, 0.15, 0.14, 0.14], "600 K": [0.14, 0.14, 0.14, 0.14], "900 K": [0.14, 0.14, 0.14, 0.15]}, "seebeck_mass_in_electron_masses": {"300 K": [2.5, 2.5, 2.5, 1.9], "600 K": [2.0, 2.0, 2.0, 1.6], "900 K": [1.6, 1.6, 1.6, 1.3]}, "highest_power_factor_over_relaxation_time_1e10_W_per_m_K2_s": {"300 K": 74, "600 K": 130, "900 K": 130}, "doping_at_that_power_factor_per_cm3": {"300 K": 6e+20, "600 K": 8e+20, "900 K": 9e+20}, "seebeck_coefficient_at_that_power_factor_microvolt_per_K": {"300 K": -75, "600 K": -87, "900 K": -80}, "overlap_of_these_bands_eV": 0.19}, "structure": {"cell": {"a": 4.539, "c": 22.73}, "sites": [["Sr", "4e", 0, 0, 0.1188], ["Zn", "4d", 0, 0.5, 0.25], ["Bi", "4c", 0, 0.5, 0], ["Bi", "4e", 0, 0, 0.3258]], "relaxed_in": "r²SCAN+rVV10", "starting_structure": "a calculated one from the Materials Project"}, "ground_state": {"method": "r²SCAN+rVV10", "program": "dft", "energy_above_hull_meV_per_atom": 18, "magnetic_order": "none"}, "notes_on_the_results": {"notes": ["The bands are r²SCAN's, corrected by a fit to HSE06's own levels at 48 k-points. Near the edges the fit misses a point that is left out of it by about 9 meV, on average.", "The bands have an overlap of 0.19 eV, against an overlap of 0.09 eV in r²SCAN with spin–orbit coupling. A narrow gap or an overlap can change much with the method, and these results with it.", "Within 0.3 eV of their bottom, the conduction bands have minima at the zone-boundary point k = (0, 0, 1) (one valley), at a point near k = (0.4, 0.05, 0.33) (8 valleys, 0.14 eV higher), at a point near k = (0.17, 0, 0.67) (4 valleys, 0.14 eV higher) and at a point near k = (0.2, 0.19, 0.01) (4 valleys, 0.24 eV higher). Here k is in the reciprocal axes of the conventional cell. Valleys with a barrier of under 15 meV between them count as one.", "If the real crystal has a gap, even HSE06 may leave it too narrow or closed, since the structure was relaxed without one, which can move the bonds that set it.", "The undoped crystal's own electrons and holes change the coefficient by 10 μV/K or more up to 10²⁰ per cm³ at 300 K, up to 10²¹ at 600 K and up to 10²¹ at 900 K, and the second set's often at heavier doping and lower temperature too. Those values hang on the overlap, and on giving electrons and holes the same relaxation time.", "The undoped values hang on the overlap, and the coefficient above all on the assumption that electrons and holes have the same relaxation time. At 300 K the two sets disagree even in its sign, so the bands alone don't settle it.", "The values without an axis are for grains of all orientations side by side. It can conduct under 5% as well along c as it does at best, so the coefficient there is of little use, and a few carriers of the other sign can set it.", "The highest power factor is sought among the dopings of 10¹⁷ to 10²¹ per cm³ that give the coefficient the carriers' own sign, and leave the Fermi level within 0.5 eV of the overlap. At 300, 600 and 900 K its coefficient is under 100 μV/K in size, so the carriers' own conduction of heat would leave a poor thermoelectric.", "The remaining notes are on the crystal's structure and ground state.", "Spin–orbit coupling takes the ground state's density of states at the Fermi level from 0.16 to 0.19 per eV per atom."]}, "run_times": {"this_property": ["r²SCAN single point, 2 runs (8 atoms): 7 s (49 k-points) and 18 s (512 k-points) on 4 vCPUs (AMD EPYC).", "r²SCAN single point with band energies, 3 runs (8 atoms, 243 k-points): from 20 s (bands at 40 k-points) to 23 s (bands at 87 k-points) on 4 vCPUs (AMD EPYC), summing to 65 s.", "r²SCAN single point with band energies (8 atoms, 243 k-points, bands at 313 k-points): 9 s on 16 vCPUs (AMD EPYC).", "r²SCAN+SOC single point with band energies, 10 runs (8 atoms, 243 k-points): from 15 s (bands at 20 k-points) to 49 s (bands at 132 k-points) on 16 vCPUs (AMD EPYC), summing to 4.9 min.", "Gaussian-process model of a hybrid's correction to the bands, 4 runs: 2 to 3 s each on 4 vCPUs, summing to 11 s.", "HSE06+SOC single point with band energies, 3 runs (8 atoms, 25 k-points, light settings): from 1.7 min (bands at 12 k-points) to 2.5 min (bands at 18 k-points) on 16 vCPUs (AMD EPYC), summing to 6.0 min.", "BoltzTraP2, band interpolation and Boltzmann transport (8 atoms, 7 bands, 643 irreducible k-points): 17 s on 4 vCPUs (Intel Xeon).", "BoltzTraP2, band interpolation and search for valleys (8 atoms, 7 bands, 643 irreducible k-points): 14 s on 4 vCPUs (Intel Xeon).", "Together these used 3.1 vCPU-hours."]}}